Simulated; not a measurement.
{"formula": "CaAg4Au", "space_group": "F-43m", "property": "orbital make-up of the electronic states", "method": {"name": "r²SCAN, with Löwdin's projections of the states", "program": "our DFT code", "known_error": "In our tests on 61 crystals, our DFT code and VASP agreed within 0.05 eV on a centre and 1 point on a share nine times in ten, but another choice of orbitals often changes a share by 10 to 60% of itself, and typically moves a centre by 0.1 eV, or by 0.3 for an early metal's d and 0.7 for a metal's p."}, "notes": ["Our DFT code projects the states on free atoms' orbitals, made orthogonal by Löwdin's method, and our own script averages over energy, so counts and shares are approximate.", "A shell's centre is the mean energy of the middle 80% of its filled states, over all its element's atoms, and its marks are the means around their 10% and 90% points. Its count includes its share of the bonds, so a formally empty shell has one too.", "Energies are from the Fermi level, and states are counted down to −12 eV. A shell may have gaps between its marks, so its centre is a mean and needn't be a level. Weight in a distant band can pull a mark far out, and the centre too.", "Densities of states are of both spins, and are converged to about 5%, except beside narrow peaks and in dips. Those at the Fermi level are averaged over about 0.1 eV, so beside a steep edge they take in its tail.", "The empty d shell of Ca is projected on for the shares, and not for the counts.", "The d shell of Ca is wide enough to take in part of the neighbours' states, so its weight at the Fermi level can be too high.", "These states are calculated without spin–orbit coupling, which would split Au 5d."], "caution": "Some of these results are doubtful; see the notes after them.", "structure": {"cell": {"a": 7.787}, "sites": [["Ca", "4a", 0, 0, 0], ["Ag", "16e", 0.6247, 0.6247, 0.6247], ["Au", "4c", 0.25, 0.25, 0.25]], "relaxed_in": "r²SCAN", "starting_structure": "a calculated one from the Alexandria database"}, "values": {"filled_shells": {"Ag 4d": {"electrons_per_atom": 9.9, "centre_eV": -5.03, "lower_mark_eV": -6.3, "upper_mark_eV": -3.6}, "Au 5d": {"electrons_per_atom": 9.8, "centre_eV": -4.02, "lower_mark_eV": -5.3, "upper_mark_eV": -3.3}}, "states_at_the_fermi_level_per_eV_per_atom": 0.36, "mean_states_per_eV_per_atom_in_ranges_from_the_fermi_level": {"−1.5 to 0 eV": 0.23, "−0.3 to 0 eV": 0.31, "0 to 0.3 eV": 0.38, "0 to 1.5 eV": 0.33}, "shares_at_the_fermi_level_percent": {"Ca 3d": 15, "Ag 4d": 10, "Au 5d": 2, "the rest": 74}, "states_at_the_fermi_level_per_eV_per_atom_of_its_element": {"Ca 3d": 0.33, "Ag 4d": 0.052, "Au 5d": 0.038}}, "ground_state": {"method": "r²SCAN", "program": "our DFT code", "energy_above_hull_meV_per_atom": 73, "magnetic_order": "none"}, "notes_on_the_results": {"notes": ["Within 1.5 eV of the Fermi level the density of states, per eV and atom and averaged over about 0.1 eV, is highest (0.49) at +0.45 eV. It stays above half of that from −0.47 to +1.03 eV. Within 1.5 eV of the Fermi level it is lowest (0.063) at the upper end of that range.", "The rest of the states lies in shells that aren't named, such as most elements' outer s, or in no orbital, as between the atoms. At the Fermi level it is so large that the named shells are a poor description. Most metals' empty p shells aren't projected on, so their neighbours' counts and shares take in part of that weight."]}, "run_times": {"this_property": ["Our DFT code, r²SCAN single point with density of states, 2 runs (6 atoms, 8×8×8 k-mesh, 15×15×15 k-mesh for the density of states): 31 to 36 s each on 4 vCPUs (AMD EPYC).", "Of these, the runs added for the analysis of the shells (methods run: r²SCAN) used 2.1 vCPU-minutes.", "Of these, the runs added for the analysis of the Fermi level (methods run: r²SCAN) used 2.4 vCPU-minutes.", "A calculation may also rest on runs that weren't added for it."]}}